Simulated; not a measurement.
{"material": "amorphous Ge₁₈Se₂₉Te₂₇S₂₆", "family": "selector and phase-change alloys", "design": {"base": "Se", "second": "Ge", "second_percent": 18, "third": "S", "third_percent": 26, "fourth": "Te", "fourth_percent": 27}, "nominal_atomic_percent": {"Ge": 18.0, "S": 26.0, "Se": 29.0, "Te": 27.0}, "method": "A learned potential (a NEP) cooled 6 melts of about 100 atoms (starting temperature 1200 K) at 0.7 K/ps, under 0.3 GPa, and another, PET-MAD, annealed them. r²SCAN+rVV10 then relaxed each glass's atoms and volume at 0 K. The melts were cooled under a load, which was chosen to bring six trial glasses near their measured densities. So fast a quench leaves more disorder than a real glass has, and the composition may really crystallise or unmix. The cells were relaxed in r²SCAN+rVV10 at one k-point, without spin, first by VASP and then more tightly by our DFT code, which moved a cell's atoms by up to 0.88 Å. The density, the neighbours, the spectrum and HSE06's levels are our DFT code's, of the cells as it left them. The moduli, the formation energy and any dielectric constant are VASP's, of the cells as VASP had left them. A cell counts as relaxed if no force is over 0.15 eV/Å. A learned potential proposes how the ions follow a strain or a field, and directions in which it slides are pinned. That can leave one cell's modulus a fifth too high. The moduli are Voigt's averages, an upper bound. Neighbours are counted within 0.4 Å of the sum of their covalent radii but not across four-membered rings, and their means are over the atoms. The mean bond length averages each kind of bond's median. The formation energy is from the elements' crystals and molecules, whose runs had their own cutoff and k-meshes, with no correction. The electrons' responses are plain r²SCAN's. The spectrum is our DFT code's, of independent electrons on a 2×2×2 mesh, with the empty bands raised by HSE06's shift. Tauc's line is fitted where α is 100,000 to 400,000 per cm. The index is at 1550 nm, from that spectrum alone. The index leaves out the defects' absorption, below the Tauc gap or under 0.25 eV in r²SCAN. From that cut up to the foot of the range of Tauc's fit, or to 0.2 eV above the cut if that is higher, ε₂ is capped by a curve of Tauc's form, (1 − cut/E)², which is scaled to meet the spectrum there, so that ε₂ falls to zero with no step. That shape is a choice. The index's standard error holds the cut and the cap still. A nearly gapless cell's index can be a fifth from the others'. The gap between a cell's HSE06 levels is left out where its gap at Γ in r²SCAN+rVV10 is under 0.25 eV, as such a cell may have a lower state with spin. In plain r²SCAN the mean gap of the cells whose HSE06 gaps are given is 0.58 eV at Γ, but 0.46 eV on the spectrum's mesh, so a gap at Γ can overstate a cell's band gap.", "check_against_measurements": {"summary": "Against measurements on chalcogenide films and glasses, this method's mean error, and its root-mean-square error in a change, were: density 3% low and 4% (32 cases, and 1 with no value); Young's modulus 14% low and 20% (32 cases); index 7% high and 11% (18 cases); dielectric constant κ 4% high and 24% (8 cases, and 2 with no value); Tauc gap 22% low and 29% (27 cases). Over amorphous materials of all sorts, they were 1% high and 2% for 50 bond lengths, and 1% high and 13% for 53 coordination numbers. Between like materials the Tauc gap did no better than predicting no change. There were too few cases to judge dielectric constant κ. No formation energy or thermal conductivity was compared. The check didn't have the cap on the spectrum, or our DFT code's relaxation, spectra and levels, so the errors with those are untested.", "properties": {"density": {"bar": "met", "least_change_taken_as_resolved": "10%"}, "Young's modulus": {"bar": "missed, with an error in a change of 20%, against a bar of 13% and 44% for predicting no change", "least_change_taken_as_resolved": "22%"}, "refractive index": {"bar": "missed, with an error in a change of 11%, against a bar of 3.5% and 22% for predicting no change", "least_change_taken_as_resolved": "13%"}, "mean bond length": {"bar": "missed, with an error in a change of 2.7% among films, against a bar of 2% and 22% for predicting no change", "least_change_taken_as_resolved": "4%"}, "mean coordination number": {"bar": "missed, with an error in a change of 13% (15% among films), against a bar of 10% and 69% for predicting no change", "least_change_taken_as_resolved": "17%"}}, "failed": {"Tauc gap, between like materials": "an error in a change of 29%, against a bar of 9% and 24% for predicting no change"}}, "density_g_per_cm3": {"mean": 4.211, "standard_error": 0.044, "cells": 6}, "youngs_modulus_gpa": null, "refractive_index": {"mean": 2.854, "standard_error": 0.048, "cells": 6}, "static_dielectric_constant": {"mean": 11.147, "standard_error": 0.055, "cells": 2}, "tauc_gap_ev": {"mean": 1.029, "standard_error": 0.039, "cells": 6}, "mean_coordination": {"mean": 2.39, "standard_error": 0.012, "cells": 6}, "mean_bond_length_angstrom": {"mean": 2.412, "standard_error": 0.004, "cells": 6}, "formation_energy_ev_per_atom": {"mean": -0.086, "standard_error": 0.001, "cells": 6}, "reuss_lower_bound_on_youngs_modulus_gpa": null, "neighbours": {"Ge": {"S": {"number": 2.231, "median_distance_angstrom": 2.239}, "Se": {"number": 1.667, "median_distance_angstrom": 2.376}, "Te": {"number": 0.102, "median_distance_angstrom": 2.615}}, "S": {"Ge": {"number": 1.545, "median_distance_angstrom": 2.239}, "S": {"number": 0.064, "median_distance_angstrom": 2.068}, "Se": {"number": 0.077, "median_distance_angstrom": 2.212}, "Te": {"number": 0.282, "median_distance_angstrom": 2.431}}, "Se": {"Ge": {"number": 1.034, "median_distance_angstrom": 2.376}, "S": {"number": 0.069, "median_distance_angstrom": 2.212}, "Se": {"number": 0.218, "median_distance_angstrom": 2.354}, "Te": {"number": 0.672, "median_distance_angstrom": 2.559}}, "Te": {"Ge": {"number": 0.068, "median_distance_angstrom": 2.615}, "S": {"number": 0.272, "median_distance_angstrom": 2.431}, "Se": {"number": 0.722, "median_distance_angstrom": 2.559}, "Te": {"number": 1.086, "median_distance_angstrom": 2.786}}}, "spectrum": {"note": "Near and below the gap it includes the defect states that so fast a quench leaves. There one cell's transition can dominate, and so coarse a mesh can exaggerate it. Points that those lowest transitions dominate are left out.", "photon_energy_ev": [1.0, 1.5, 2.0, 2.5, 3.0, 3.5, 4.0], "epsilon_2": [1.313, 1.855, 4.388, 5.912, 7.144, 7.52, 6.918]}, "each_cells_hse06_gap_between_levels_at_gamma_ev": [0.652, 1.154, 1.323, null, 0.436, 0.757], "hse06_shift_of_the_spectrum_ev": 0.424, "each_cells_refractive_index": [2.782, 2.799, 2.738, 3.011, 2.988, 2.794], "notes_on_the_results": {"why_null": "Values of youngs_modulus_gpa and reuss_lower_bound_on_youngs_modulus_gpa that aren't known to be sound are left out.", "remarks": ["Cell 1 gave no response to a field. As VASP had left it, its ε∞ was very uneven or far too large, as a level in the gap can make it, and is left out.", "Cell 4 gave no response to a field. As VASP had left it, its gap in r²SCAN is under 0.25 eV, which is too narrow for a finite field.", "HSE06's highest filled and lowest empty levels at Γ may be a defect's.", "HSE06's shift is how much further apart it puts the six levels on each side of the gap, on average, than r²SCAN does.", "Tauc's line is fitted to the cells' mean r²SCAN spectrum of independent electrons, raised by HSE06's shift, where α is 100,000 to 400,000 cm⁻¹.", "The cells that have a spectrum have a mean density of 4.211 g/cm³.", "The index depends on the place and the shape of its cut. With a linear ramp from 0.2 eV below the cut to 0.2 eV above it, in place of the cap, it would be 2.918."]}, "run_times": ["melt and quench on a learned NEP in LAMMPS, and an anneal on PET-MAD-S 1.6, 6 runs (100 atoms): 1,084 to 1,123 s each on 4 vCPUs (AMD EPYC).", "r²SCAN+rVV10 relaxation in our DFT code, 6 runs (100 atoms): 88 to 231 s each on 8 vCPUs (AMD EPYC, Intel Xeon).", "r²SCAN optical spectrum and HSE06 levels in our DFT code, 6 runs (100 atoms): 122 to 225 s each on 16 vCPUs (AMD EPYC)."]}